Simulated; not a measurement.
{"formula": "Li2SnS3", "space_group": "C2/c", "property": "Seebeck coefficient against doping and temperature", "of": {"carriers": "electrons"}, "method": {"name": "Boltzmann equation at a constant relaxation time, on r²SCAN's bands with spin–orbit coupling", "program": "The DFT code and BoltzTraP2 26.3.1", "known_error": "In our only tests with gaps over 1 eV in r²SCAN, on three oxides and TiCoSb, whose gaps reach 2.2 eV, it fell short of all 14 measured coefficients, typically by a third. Our checks add no k-points between the lines that a note describes, so a value can occasionally be off by several times what they show, above all where many bands cross near an edge, as in a supercell."}, "notes": ["Each mass is that of one parabolic band with as many electrons and the same conductivity or Seebeck coefficient.", "The values without an axis are for grains of all orientations side by side. In so low a symmetry the axes are the conductivity's principal ones, which are found anew at each doping and temperature.", "While one sign of carrier conducts, the coefficient depends on how the relaxation time changes with energy, and not on its length. The second set of values has scattering in proportion to the density of states, which in doped crystals missed measurements by more, nearly always falling short, and sometimes had the wrong sign.", "Doping only moves the Fermi level in the static crystal's bands, which is crude at 10²¹ per cm³. Phonon drag and polarons are left out, and whether the crystal can be so doped or so heated isn't calculated.", "The remaining notes are on the crystal's structure and ground state.", "The crystal lies 8 meV per atom above another structure of this formula, one built by analogy with a form of Li₂SnSe₃, in space group Cc.", "A real form can lie above another if it is made at high pressure or temperature. DFT can also misrank two forms, as r²SCAN puts rutile above anatase, and hcp Co above bcc.", "The gap in r²SCAN is typically 20 to 30% too narrow, by our tests."], "structure": {"cell": {"a": 6.42, "b": 11.128, "c": 12.447, "beta": 99.88}, "sites": [["Li", "4c", 0.25, 0.25, 0], ["Li", "4e", 0, 0.5827, 0.25], ["Li", "8f", 0.2432, 0.0852, 0.5], ["Sn", "4e", 0, 0.2501, 0.25], ["Sn", "4e", 0, 0.9165, 0.25], ["S", "8f", 0.1119, 0.0828, 0.1306], ["S", "8f", 0.1346, 0.4079, 0.1287], ["S", "8f", 0.1351, 0.2424, 0.6305]], "relaxed_in": "r²SCAN", "starting_structure": "a measured one from the Crystallography Open Database"}, "values": {"net_doping_per_cm3": [1e+18, 1e+19, 1e+20, 1e+21], "seebeck_coefficient_microvolt_per_K": {"300 K": [-520, -325, -154, -64], "600 K": [-643, -446, -257, -101], "900 K": [-703, -505, -310, -130]}, "seebeck_coefficient_with_scattering_by_density_of_states_microvolt_per_K": {"300 K": [-458, -263, -86, -19], "600 K": [-554, -356, -167, -46], "900 K": [-620, -423, -230, -79]}, "seebeck_coefficient_by_axis_microvolt_per_K": {"best conducting": {"300 K": [-521, -326, -153, -61], "600 K": [-638, -441, -252, -93], "900 K": [-693, -495, -299, -114]}, "second": {"300 K": [-509, -313, -144, -69], "600 K": [-641, -444, -259, -115], "900 K": [-714, -516, -323, -151]}, "third": {"300 K": [-537, -342, -174, -66], "600 K": [-663, -466, -274, -105], "900 K": [-719, -521, -325, -146]}}, "conductivity_over_relaxation_time_1e18_per_ohm_m_s": {"300 K": [0.027, 0.27, 2.5, 18], "600 K": [0.022, 0.21, 2.1, 16], "900 K": [0.017, 0.17, 1.7, 14]}, "conductivity_over_relaxation_time_by_axis_1e18_per_ohm_m_s": {"best conducting": {"300 K": [0.048, 0.48, 4.6, 31], "600 K": [0.038, 0.38, 3.6, 26], "900 K": [0.029, 0.29, 2.8, 22]}, "second": {"300 K": [0.022, 0.21, 1.9, 13], "600 K": [0.016, 0.16, 1.5, 12], "900 K": [0.013, 0.13, 1.3, 11]}, "third": {"300 K": [0.011, 0.11, 1.1, 10], "600 K": [0.011, 0.11, 1.0, 8.6], "900 K": [0.0092, 0.092, 0.91, 7.7]}}, "undoped_seebeck_coefficient_microvolt_per_K": {"900 K": null}, "undoped_seebeck_coefficient_with_scattering_by_density_of_states_microvolt_per_K": {"900 K": -787}, "undoped_seebeck_coefficient_by_axis_microvolt_per_K": {"best conducting": {"900 K": -430}, "second": {"900 K": null}, "third": {"900 K": 392}}, "undoped_conductivity_over_relaxation_time_1e18_per_ohm_m_s": {"900 K": 0.00021}, "undoped_conductivity_over_relaxation_time_by_axis_1e18_per_ohm_m_s": {"best conducting": {"900 K": 0.00027}, "second": {"900 K": 0.0002}, "third": {"900 K": 0.00017}}, "undoped_carriers_of_each_sign_per_cm3": {"900 K": 6600000000000000.0}, "fermi_level_above_the_conduction_band_bottom_eV": {"300 K": [-0.09, -0.03, 0.05, 0.19], "600 K": [-0.25, -0.13, 0.0, 0.17], "900 K": [-0.44, -0.26, -0.08, 0.15]}, "conductivity_mass_in_electron_masses": {"300 K": [1.0, 1.0, 1.1, 1.6], "600 K": [1.3, 1.3, 1.4, 1.8], "900 K": [1.6, 1.6, 1.7, 2.1]}, "seebeck_mass_in_electron_masses": {"300 K": [1.2, 1.2, 1.4, 2.2], "600 K": [1.6, 1.6, 1.7, 1.8], "900 K": [1.7, 1.7, 1.7, 1.7]}, "highest_power_factor_over_relaxation_time_1e10_W_per_m_K2_s": {"300 K": 9.0, "600 K": 19, "900 K": 25}, "doping_at_that_power_factor_per_cm3": {"300 K": 6e+20, "600 K": 5e+20, "900 K": 6e+20}, "seebeck_coefficient_at_that_power_factor_microvolt_per_K": {"300 K": -89, "600 K": -151, "900 K": -173}, "with_a_coefficient_of_at_least_100_microvolt_per_K": {"highest_power_factor_over_relaxation_time_1e10_W_per_m_K2_s": {"300 K": 8.4}, "doping_at_that_power_factor_per_cm3": {"300 K": 4e+20}, "seebeck_coefficient_at_that_power_factor_microvolt_per_K": {"300 K": -100}}, "gap_of_these_bands_eV": 1.81}, "ground_state": {"method": "r²SCAN", "program": "dft", "energy_above_hull_meV_per_atom": 8, "magnetic_order": "none"}, "notes_on_the_results": {"notes": ["The bands have a gap of 1.81 eV, against a gap of 1.81 eV without spin–orbit coupling.", "The sums count the calculated bands' states within 1.2 eV of the band edges, with BoltzTraP2's limit on the Fermi function's argument (fd._FD_XMAX) set to 60. For the second set, our script finds the mean squared velocity at each energy in bins of 0.005 meV, on up to eight randomly shifted k-meshes.", "BoltzTraP2 interpolated the bands from 3,475 k-points that symmetry leaves distinct, and misses further points near the edges by about 2 meV. The crystal's lattice planes lie up to 12.3 Å apart, so each k-point near a band edge was put on a line of 16 across the zone, at right angles to those planes. As a check, the sums were repeated with lines of half as many, and with a Fourier series that is smoother from one line to the next, each time with other random shifts. That changes the given tables of Seebeck coefficients and conductivities by 3% or less, with a coefficient's size taken as at least 86 μV/K and at most 500. Any that it changes by over 5%, or doesn't give, is null, as is an axis's coefficient wherever its conductivity is. So is any mass or power factor that rests on one, or itself changes by over 10%, or whose best doping isn't settled.", "The undoped values hang on the gap, and the coefficient above all on the assumption that electrons and holes have the same relaxation time. At 900 K they hold only for a perfect crystal, since a real one's defects can outnumber so few carriers. At 300 and 600 K so few carriers cross the gap that they aren't given.", "The highest power factor is sought among the dopings of 10¹⁷ to 10²¹ per cm³ that give the coefficient the carriers' own sign, and leave the Fermi level within 0.5 eV of the gap. At 300 K its coefficient is under 100 μV/K in size, so the carriers' own conduction of heat would leave a poor thermoelectric."]}, "run_times": {"this_property": ["r²SCAN+SOC single point with band energies, 3 runs (24 atoms, 24 k-points): from 22 s (bands at 32 k-points) to 2.4 min (bands at 203 k-points) on 16 vCPUs (Intel Xeon), summing to 4.5 min.", "r²SCAN+SOC single point with band energies, 13 runs (24 atoms, 24 k-points): from 2.0 min to 9.5 min (both of those: bands at 236 k-points) on 16 vCPUs (Intel Xeon), summing to 61 min.", "BoltzTraP2, band interpolation and Boltzmann transport, 3 runs (24 atoms, 20 bands): from 50 s (1,743 irreducible k-points) to 2.1 min (3,475 irreducible k-points) on 4 vCPUs, summing to 4.5 min.", "Together these used 18 vCPU-hours."]}}